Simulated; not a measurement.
{"formula": "HgCd2", "space_group": "I4/mmm", "property": "Seebeck coefficient against doping and temperature", "of": {"carriers": "holes"}, "method": {"name": "Boltzmann equation at a constant relaxation time, on r²SCAN's bands with spin–orbit coupling", "program": "The DFT code and BoltzTraP2 26.3.1", "known_error": "In our tests on six undoped semimetals at 300 K, it had the wrong sign in four, and missed the measured coefficients by 9 to 177 μV/K. In later tests with the DFT code on ScAs and WSi₂, whose bands overlap by over 1 eV, it had the right signs, and missed their small coefficients by up to 7 μV/K. Our only test on a doped crystal whose bands overlap by over 0.1 eV in r²SCAN was Cu₃SbSe₄, which is really a semiconductor, and there it missed measured coefficients by up to 340 μV/K."}, "notes": ["Each mass is that of one parabolic band with as many holes and the same conductivity or Seebeck coefficient. Those are of the holes alone, and count the undoped crystal's own among them.", "The values without an axis are for grains of all orientations side by side.", "While one sign of carrier conducts, the coefficient depends on how the relaxation time changes with energy, and not on its length. The second set of values has scattering in proportion to the density of states, which in doped crystals missed measurements by more, nearly always falling short, and sometimes had the wrong sign. Among undoped semimetals it had the measured sign in CoSi, NbP, NbAs, TaAs and ScAs, but on r²SCAN's bands not in Fe₂VAl.", "Doping only moves the Fermi level in the static crystal's bands, which is crude at 10²¹ per cm³. Phonon drag and polarons are left out, and whether the crystal can be so doped or so heated isn't calculated."], "caution": "Some of these results are doubtful; see the notes after them.", "structure": {"cell": {"a": 3.984, "c": 8.624}, "sites": [["Hg", "2a", 0, 0, 0], ["Cd", "4e", 0, 0, 0.3338]], "relaxed_in": "r²SCAN", "starting_structure": "a calculated one from the Materials Project"}, "values": {"seebeck_coefficient_microvolt_per_K": null}, "ground_state": {"method": "r²SCAN", "program": "dft", "energy_above_hull_meV_per_atom": 0, "magnetic_order": "none"}, "notes_on_the_results": {"notes": ["The interpolation misses further points by about 18 meV and puts a band edge 95 meV beyond every calculated level, which is more than our check allows. So the figures are only a guide, and aren't counted as this crystal's values.", "The undoped crystal's own electrons and holes change the coefficient by 10 μV/K or more up to 10²¹ per cm³ at 300 K, up to 10²¹ at 600 K and up to 10²¹ at 900 K, and the second set's often at heavier doping and lower temperature too. Those values hang on the overlap, and on giving electrons and holes the same relaxation time. r²SCAN can close a real gap.", "The bands have an overlap of 4.73 eV, against an overlap of 4.86 eV without spin–orbit coupling. A narrow gap or an overlap can change much with the method, and these results with it.", "Within 0.3 eV of their top, the valence bands have maxima at a point near k = (0, 0, 0.22) (2 valleys). Here k is in the reciprocal axes of the conventional cell. Valleys with a barrier of under 15 meV between them count as one.", "BoltzTraP2 interpolated the bands from 841 k-points that symmetry leaves distinct, and misses further points in and around the overlap by about 18 meV.", "If the real crystal has a gap, even HSE06 may leave it too narrow or closed, since the structure was relaxed without one, which can move the bonds that set it.", "The undoped values hang on the overlap, and the coefficient above all on the assumption that electrons and holes have the same relaxation time.", "The highest power factor is sought among the dopings of 10¹⁷ to 10²¹ per cm³ that give the coefficient the carriers' own sign, and leave the Fermi level within 0.5 eV of the overlap. At 600 and 900 K it is still rising at one of those limits. At 300, 600 and 900 K its coefficient is under 100 μV/K in size, so the carriers' own conduction of heat would leave a poor thermoelectric."]}, "run_times": {"this_property": ["r²SCAN+SOC single point with band energies (3 atoms, 864 k-points, bands at 66 k-points): 31 s on 4 vCPUs (Intel Xeon).", "r²SCAN+SOC single point with band energies, 3 runs (3 atoms, 864 k-points): from 18 s (bands at 266 k-points) to 24 s (bands at 255 k-points) on 16 vCPUs (Intel Xeon), summing to 62 s.", "BoltzTraP2, band interpolation and Boltzmann transport (3 atoms, 7 bands, 841 irreducible k-points): 61 s on 4 vCPUs (AMD EPYC).", "BoltzTraP2, band interpolation and search for valleys (3 atoms, 7 bands, 841 irreducible k-points): 52 s on 4 vCPUs (AMD EPYC).", "Together these used 26 vCPU-minutes."]}}